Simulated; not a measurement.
{"formula": "Rb2Cu2PuS4", "space_group": "C2/m", "property": "relaxed structure and formation energy", "method": {"name": "r²SCAN", "program": "dft", "known_error": "On compounds of Pa to Cm in our tests, with or without rVV10, it missed over 50 measured formation enthalpies by 0.07 to 0.08 eV per atom and 147 volumes by 2.2% on average."}, "notes": ["A learned potential took the relaxation's first steps, and DFT finished it. No distortion of lower symmetry was looked for, except any that an order of spins or orbitals brings, so the crystal may be unstable against one.", "The values with spin–orbit coupling rest on a further run, with no atom moved and the spins started along c. All the others leave it out. With Pa to Cm we haven't tested the coupling's effect on the formation energy against measurement, and it can differ much between functionals and between programs.", "The hull is built from a list of measured and predicted phases of these elements, in the same method. Most of those were relaxed by a learned potential and then loosely by DFT, which in a few left the potential's cell as it was.", "In our tests the cohesive energies of 22 transition metals missed by 0.4 eV per atom on average, and a compound carries its elements' errors in proportion.", "In our tests the cohesive energies of Th to Cm missed by up to 1 eV per atom.", "The density takes Pu's mass number as 244.", "A label such as S1 counts that element's sites, in the structure's order.", "The formation energy is relative to bcc Rb, fcc Cu, distorted δ-Pu (not its usual form, antiferromagnetic in r²SCAN, unlike the real metal) and orthorhombic S₈.", "Our list of phases has no other structure of this formula, so none was compared.", "A partly filled 5f shell has several states in r²SCAN, and a calculation can end in one that is up to 0.1 eV per atom above the lowest, with another gap and another ranking of the magnetic orders.", "The moments on plutonium are the spins alone, without the orbital moment, which opposes the spin and is usually as large or larger. The real moments on plutonium, and their order, may be quite different, or they may vanish. With five 5f electrons plutonium's real moment is about 1 μB at most, and with six it is zero, so a larger spin here doesn't mean a larger real moment.", "Plutonium has no stable isotope, so this crystal is radioactive.", "Its gap is called direct or indirect in the zone of the magnetic cell, which is 4 times as large as the crystal's primitive cell and folds its bands. r²SCAN puts the filled 5f levels of plutonium too high and the empty ones too low, so the real gap may be much wider than r²SCAN's.", "r²SCAN can choose the wrong magnetic order, or give one to a crystal that really has none."], "caution": "Some of these results are doubtful; see the notes after them.", "values": {"formation_energy_eV_per_atom": -1.305, "energy_above_hull_meV_per_atom": 0, "cohesive_energy_eV_per_atom": 4.01, "band_gap_eV": 0.34, "gap_is_direct": true, "least_direct_gap_eV": 0.34, "density_g_per_cm3": 5.25, "volume_Å3_per_atom": 23.55, "magnetic_order": "antiferromagnetic", "kind_of_order_is_decided_in_this_method": false, "net_moment_μB_per_formula_unit": 0.0, "formation_energy_with_spin_orbit_eV_per_atom": -1.309, "band_gap_with_spin_orbit_eV": 0.32, "dimensions_of_bonding": 3, "is_polar": false, "nearest_neighbours_Å": {"Cu–S": 2.31, "Pu–S": 2.71, "Rb–S": 3.32}, "neighbours": {"Rb": "7 S at 3.32 to 3.51 Å", "Cu": "4 S (1 at 2.31, 1 at 2.38 and 2 at 2.39 Å) and 2 Cu at 2.79 Å [CuS₄ tetrahedron, angles 107 to 113°]", "Pu": "6 S (2 at 2.71 and 4 at 2.73 Å) [PuS₆ octahedron, angles 86 to 94°]", "S1": "3 Cu (1 at 2.38 and 2 at 2.39 Å), 1 Pu at 2.71 Å and 3 Rb (2 at 3.32 and 1 at 3.51 Å)", "S2": "1 Cu at 2.31 Å, 2 Pu at 2.73 Å and 4 Rb (2 at 3.37 and 2 at 3.50 Å)"}, "shortest_distances_of_other_pairs_Å": {"Cu–Pu": 3.32, "Rb–Cu": 3.66, "Rb–Rb": 3.75, "Pu–Pu": 3.99}, "lowest_mixture_of_other_formulas": [{"formula": "RbCuPuS3", "space_group": "Cmcm", "share_of_atoms": 0.667, "formation_energy_eV_per_atom": -1.515, "structure_is_by_analogy": true}, {"formula": "RbCuS", "space_group": "Cmcm", "share_of_atoms": 0.333, "formation_energy_eV_per_atom": -0.878, "structure_is_from": "OQMD"}], "energy_above_that_mixture_meV_per_atom": -2}, "structure": {"cell": {"a": 14.458, "b": 3.993, "c": 7.775, "beta": 109.19}, "sites": [["Rb", "4i", 0.1368, 0, 0.5611], ["Cu", "4i", 0.3199, 0, 0.0171], ["Pu", "2a", 0, 0, 0], ["S", "4i", 0.1974, 0, 0.1598], ["S", "4i", 0.4774, 0, 0.2231]], "relaxed_in": "r²SCAN", "before_relaxation": {"source": "a calculated one from the Alexandria database", "space_group": "C2/m", "cell": {"a": 14.497, "b": 3.994, "c": 7.822, "beta": 108.98}, "sites": [["Rb", "4i", 0.1366, 0, 0.5617], ["Cu", "4i", 0.3203, 0, 0.0159], ["Pu", "2a", 0, 0, 0], ["S", "4i", 0.197, 0, 0.16], ["S", "4i", 0.4777, 0, 0.2216]]}}, "notes_on_the_results": {"notes": ["Through its 4 S, Cu shares edges with 2 Cu and 2 Pu, and corners with 2 Cu (Cu–S–Cu 113°) and 1 Pu. Through its 6 S, Pu shares edges with 4 Cu and 2 Pu, and corners with 2 Cu. That count leaves out Rb.", "The magnetic order is undecided, since the lowest states are too close to rank with confidence.", "The gap depends on the order: in r²SCAN and on the same k-points, another state, with a net moment of 4.0 μB per formula unit, has a gap that is 0.11 eV narrower.", "Spin–orbit coupling changes the gap by at most a third, and on average narrows the direct gaps by under a third of the least one, so the bands are taken not to be inverted by it. Its band edges weren't searched for again with spin–orbit coupling, so its gap with that may be too wide.", "A run with spin–orbit coupling can settle in several states, so it was started both afresh and from the saved density of a run without the coupling. The start from the density gives the values with the coupling, since it ended 22 meV per Pu atom below the fresh start, which had a gap of 0.18 eV. These starts can't rule out a still lower state. Each run that read the density was on the DFT code, and its time includes a repeat of the run that saved it."]}, "run_times": {"relaxation_and_ground_state": ["The learned potential PET-OMat, first guess at the structure, which DFT may not use (9 atoms): 8 s on 4 vCPUs (AMD EPYC).", "r²SCAN single point, 5 runs (9 atoms, spin-polarised): from 52 s (60 k-points) to 99 s (128 k-points, light settings) on 4 vCPUs (Intel Xeon), summing to 6.8 min.", "r²SCAN single point, 15 runs (spin-polarised): from 25 s (18 atoms, 48 k-points, light settings) to 9.3 min (36 atoms, 72 k-points) on 16 vCPUs (Intel Xeon), summing to 32 min.", "r²SCAN relaxation, 2 runs (9 atoms, spin-polarised): 2.2 min (200 k-points, 7 steps) and 2.6 min (96 k-points, 8 steps) on 16 vCPUs (Intel Xeon).", "r²SCAN single point with band energies, 3 runs (36 atoms, spin-polarised): from 2.6 min (18 k-points, bands at 15 k-points) to 27 min (72 k-points, bands at 114 k-points) on 16 vCPUs (Intel Xeon), summing to 39 min.", "r²SCAN+SOC single point with band energies, 2 runs (36 atoms, 18 k-points, bands at 15 k-points): 20 to 41 min each on 16 vCPUs (Intel Xeon).", "Together these used 37 vCPU-hours."]}}